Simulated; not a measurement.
{"formula": "K2TiO2S", "space_group": "C2/c", "property": "electric field gradients and quadrupole couplings", "method": {"name": "r²SCAN", "program": "dft", "known_error": "In our tests on 74 crystals, 83 quadrupole couplings of various elements lay typically 10% from the measured ones, and within 25% four times in five, though small ones can be far off."}, "notes": ["The gradients are for atoms at rest. Vzz is the tensor's principal value of largest size. A coupling is the size of eQVzz/h, for the isotope's tabulated quadrupole moment Q (Stone, IAEA, INDC(NDS)-0833, 2021).", "The remaining notes are on the crystal's structure and ground state.", "The gap in r²SCAN is typically 20 to 30% too narrow, by our tests."], "caution": "Some of these results are doubtful; see the notes after them.", "values": {"sites": {"K": {"Vzz_1e21_V_per_m2": -1.07, "asymmetry": 0.93, "isotope": "39K", "quadrupole_coupling_size_MHz": 1.56, "highest_NQR_line_MHz": 0.883}, "Ti": {"Vzz_1e21_V_per_m2": 6.4, "asymmetry": 0.43, "Vzz_axis": "along b", "isotope": "49Ti", "quadrupole_coupling_size_MHz": 38.2, "highest_NQR_line_MHz": 8.04}, "O": {"Vzz_1e21_V_per_m2": 1.13, "asymmetry": 0.35, "isotope": "17O", "quadrupole_coupling_size_MHz": 0.702, "highest_NQR_line_MHz": 0.206}, "S": {"Vzz_1e21_V_per_m2": -2.35, "asymmetry": 0.55, "isotope": "33S", "quadrupole_coupling_size_MHz": 3.94, "highest_NQR_line_MHz": 2.07}}}, "structure": {"cell": {"a": 10.14, "b": 8.323, "c": 5.45, "beta": 90.12}, "sites": [["K", "8f", 0.1753, 0.1619, 0.2561], ["Ti", "4e", 0, 0.5615, 0.25], ["O", "8f", 0.1223, 0.4794, 0.4781], ["S", "4e", 0, 0.8362, 0.25]], "relaxed_in": "r²SCAN", "starting_structure": "a calculated one, made by putting other elements into a structure from the Materials Project or the Crystallography Open Database and relaxing it with the learned potential PET-OMat"}, "ground_state": {"method": "r²SCAN", "program": "dft", "energy_above_hull_meV_per_atom": 0, "magnetic_order": "none"}, "notes_on_the_results": {"notes": ["Where the asymmetry is near 1, Vzz's sign and axis say little."]}, "run_times": {"this_property": ["r²SCAN single point with electric field gradients (12 atoms, 180 k-points): 24 s on 4 vCPUs (Intel Xeon)."]}}